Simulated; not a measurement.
{"formula": "Ag4InP10", "space_group": "R3m", "property": "surface energy and work function", "of": {"face": "(1 0 -1 1)", "terminations": ["Ag2InP, with 3 P at 0.67 Å beneath it as cut", "AgP3, with 3 P at 0.73 Å beneath it as cut"]}, "method": {"name": "r²SCAN on a slab", "program": "dft", "known_error": "In our r²SCAN tests, work functions were 0.2 eV too low on average and up to 0.7 (37 faces of 16 crystals), and five elements' mean surface energies within 21% of measurement; compounds' are untested."}, "notes": ["The surface stress is rough: in our test on one face of a metal, it went from 0.8 to 1.9 N/m with the mesh and the thickness.", "The cut breaks 6.1 Ag–P (2.45 to 2.55 Å) and 2.0 In–P (2.69 Å) bonds per nm², for the two new faces together.", "The slab's two sides differ, so its energy and stress are their means, and any pair of numbers is in the order of the terminations.", "The slab is bare and stoichiometric. A learned potential (PET-OMat) chose its cut and starting positions, from which r²SCAN relaxed it, with its middle held. A reconstruction may have been missed, and no other thickness was tried."], "structure": {"cell": {"a": 7.476, "c": 18.767}, "sites": [["Ag", "3a", 0, 0, 0], ["Ag", "9b", 0.1321, 0.8679, 0.4629], ["In", "3a", 0, 0, 0.5875], ["P", "3a", 0, 0, 0.1305], ["P", "9b", 0.1559, 0.8441, 0.3283], ["P", "9b", 0.1736, 0.8264, 0.8347], ["P", "9b", 0.1756, 0.8244, 0.9513]], "relaxed_in": "r²SCAN", "starting_structure": "a guess, made by putting other elements into another crystal's structure, and relaxing or resizing it with learned potentials", "slab": {"atoms": 30, "thickness_A": 12.2, "surface_cell": {"a": 7.48, "b": 7.6, "gamma": 119.5}}}, "values": {"mean_surface_energy_J_per_m2": 0.51, "work_function_eV": [4.36, 5.5], "mean_tensile_surface_stress_averaged_over_directions_N_per_m": 0.3, "outer_atoms_move_out_from_slab_middle_A": [{"P": 0.14, "Ag": -0.23, "In": -0.25}, {"P": 0.14, "Ag": -0.36}]}, "ground_state": {"method": "r²SCAN", "program": "dft", "energy_above_hull_meV_per_atom": 21, "magnetic_order": "none"}, "notes_on_the_results": {"notes": ["The remaining notes are on the crystal's structure and ground state.", "The ground state's Fermi level lies about 0.6 eV below a gap of about 0.7 eV, with 1 hole between them for every 15 atoms."]}, "run_times": {"this_property": ["The learned potential PET-OMat, first guess at the structure, which DFT may not use (15 atoms): 8 s on 4 vCPUs (AMD EPYC).", "The learned potential PET-OMat, screening and relaxations of candidate slabs, 3 runs (at most 112 atoms): from 1.8 min (1 face) to 3.5 min (12 faces) on 16 vCPUs (AMD EPYC), summing to 7.3 min.", "r²SCAN relaxation in a fixed cell, 3 runs (cell with vacuum): from 18 s (30 atoms, 25 k-points, 4 steps) to 2.4 min (45 atoms, 20 k-points, 7 steps) on 16 vCPUs, summing to 3.1 min.", "r²SCAN single point, 6 runs: from 30 s (30 atoms, 64 k-points, cell with vacuum) to 2.1 min (15 atoms, 864 k-points) on 16 vCPUs (Intel Xeon), summing to 8.5 min.", "Together these used 5.1 vCPU-hours.", "These runs were for 3 cuts of its faces together."]}}